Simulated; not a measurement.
{"formula": "FeCO3", "space_group": "R-3c", "property": "relaxed structure and ground state", "method": {"name": "BLYP", "program": "dft", "in_general": "The crystal is relaxed with density functional theory in a plane-wave PAW code, using BLYP, a GGA functional, with spin. DFT starts from a learned potential's guess (PET-MAD or PET-OMat) where that lies near the starting structure, and from the starting structure too where the guess goes far. A few collinear magnetic orders are tried wherever a moment survives, and the relaxation keeps the starting symmetry unless such an order lowers it. All this is at 0 K, for perfectly ordered crystals, without zero-point energy, spin–orbit coupling, a Hubbard U or long-range dispersion forces."}, "structure": {"cell": {"a": 4.763, "c": 15.744}, "sites": [["Fe", "6b", 0, 0, 0], ["C", "6a", 0, 0, 0.25], ["O", "18e", 0.2728, 0, 0.25]], "relaxed_in": "BLYP", "starting_structure": "a measured one from the Crystallography Open Database", "before_relaxation": {"space_group": "R-3c", "cell": {"a": 4.687, "c": 15.383}, "sites": [["Fe", "6b", 0, 0, 0], ["C", "6a", 0, 0, 0.25], ["O", "18e", 0.2743, 0, 0.25]]}}, "values": {"volume_Å3_per_atom": 10.31, "density_g_per_cm3": 3.73, "formation_energy_eV_per_atom": -1.219, "band_gap_eV": 0.3, "least_direct_gap_eV": 0.33, "magnetic_order": "antiferromagnetic", "net_spin_moment_μB_per_formula_unit": 0.0, "largest_atomic_spin_moment_μB": 3.34}, "measured": ["Measured at an unlisted temperature: a = 4.687 Å and c = 15.383 Å (Elliot, Acta Crystallographica B, 2010; COD 2104746). The relaxed volume is 5.7% larger. In the measured cell, the relaxed fractional coordinates put every atom within 0.01 Å of its measured place."], "notes_on_the_results": {"notes": ["Relaxed FeCO₃: space group R-3c, 10 atoms in the primitive cell, 10.31 Å³ per atom, 3.73 g/cm³", "Neighbours: Fe has 6 O at 2.19 Å [FeO₆ octahedron]. C has 3 O at 1.30 Å. O has 1 C at 1.30 Å and 2 Fe at 2.19 Å. The shortest Fe–Fe distance is 3.80 Å.", "Formation energy: −1.219 eV per atom, from ferromagnetic bcc Fe (space group Im-3m), graphite (space group P6_3/mmc) and O₂ molecules.", "Magnetism: antiferromagnetic, with no net moment. Spins are opposed in all of the Fe–Fe pairs at 3.80 Å and in none at 4.76 Å. The spins form alternating (001) layers, 2.6 Å apart. The moments within atomic spheres, whose radii are about 0.4 of each atom's shortest bond and so grow with it, are Fe ±3.34 μB.", "This is the lowest state found from 17 collinear starts. On one structure close to the final one, rougher runs with fewer k-points give the states these energies in meV per Fe, by the share of Fe–Fe pairs that are opposed: this order (all at 3.77 Å and all at 3.86 Å), −19.4; all at 3.77 Å and none at 3.86 Å, −13.9; none at 3.77 Å and all at 3.86 Å, −13.7; half at 3.77 Å and none at 3.86 Å, −8.3; parallel, 0. With each relaxed and with the full k-points, this state lies 16.9 meV per Fe below parallel spins. The list leaves out further states, from −8.0 up.", "The starting symmetry leaves electrons in a partly filled degenerate level, so strains that split it were tried too, and led to this state.", "Parallel spins gain 38 meV per Fe on leaving the crystal's symmetry, under which the electrons share a degenerate level's orbitals equally. That comes from filling some of those orbitals rather than others, together with the distortion, and mostly from the filling if the atoms hardly move. The comparison of the orders allows for it.", "That distortion strains the crystal by up to 1.6% and shifts atoms by up to 0.06 Å, which is averaged out in the structure above. Before that averaging, Fe has 6 O (2 at 2.11, 2 at 2.22 and 2 at 2.23 Å).", "Band gap (BLYP): 0.30 eV, indirect, from a point near k = (0.14, 0.03, 0.36) to the zone-boundary point k = (0, 0, 1.5). The least direct gap is 0.33 eV, at the zone-boundary point k = (0, 0, 1.5). Here k is in the reciprocal axes of the conventional cell."]}, "run_times": {"this_calculation": ["BLYP single point, 21 runs: from 2 s (10 atoms, 196 k-points, light settings) to 19 s (10 atoms, 128 k-points, spin-polarised, light settings) on 4 vCPUs (AMD EPYC), summing to 3.0 min.", "BLYP single point, 9 runs (spin-polarised): from 5 s (10 atoms, 128 k-points, light settings) to 3.2 min (20 atoms, 216 k-points) on 16 vCPUs, summing to 5.7 min.", "BLYP relaxation, 8 runs (spin-polarised): from 15 s (10 atoms, 432 k-points, 7 steps) to 89 s (20 atoms, 90 k-points, 13 steps) on 16 vCPUs, summing to 6.4 min.", "BLYP single point, with its SCF unconverged (20 atoms, 216 k-points, spin-polarised): 72 s on 16 vCPUs (Intel Xeon).", "BLYP single point with band energies, 2 runs (10 atoms, 384 k-points, spin-polarised): 28 s (bands at 37 k-points) and 38 s (bands at 582 k-points) on 16 vCPUs (AMD EPYC).", "Together these used 4.1 vCPU-hours."]}}